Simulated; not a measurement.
{"formula": "SnSiF6", "space_group": "Fm-3m", "property": "surface energy and band edges", "of": {"face": "(1 1 0)", "termination": "2 F, with SnSiF2 at 1.20 Å beneath it as cut"}, "method": {"name": "r²SCAN on a slab", "program": "dft"}, "notes": ["The cut breaks 8.4 Sn–F (2.40 Å) bonds per nm², for the two new faces together.", "The slab is bare and stoichiometric. A learned potential (PET-OMat) chose its cut and starting positions, from which r²SCAN relaxed it, with its middle held.", "The values leave out spin–orbit coupling.", "The remaining notes are on the crystal's structure and ground state.", "The gap of a halide in r²SCAN is typically 25 to 35% too narrow, by our tests."], "caution": "Some of these results are doubtful; see the notes after them.", "values": {"surface_energy_J_per_m2": null, "ionisation_energy_eV": null, "electron_affinity_eV": null}, "structure": {"cell": {"a": 8.188}, "sites": [["Sn", "4a", 0, 0, 0], ["Si", "4b", 0.5, 0.5, 0.5], ["F", "24e", 0.293, 0, 0]], "relaxed_in": "r²SCAN", "starting_structure": "a calculated one from the Alexandria database", "slab": {"atoms": 48, "thickness_A": 17.4, "surface_cell": {"a": 5.79, "b": 8.19, "gamma": 90.0}}}, "ground_state": {"method": "r²SCAN", "program": "dft", "energy_above_hull_meV_per_atom": 58, "magnetic_order": "none"}, "notes_on_the_results": {"notes": ["More than 3.5 Å below the face, neighbouring atoms move 0.9 Å against each other as the slab relaxes, so it may no longer be a piece of this crystal. So its figures are unreliable, and none is given as a value.", "The remaining notes are on the crystal's structure and ground state.", "The crystal lies 58 meV per atom above another structure of this formula, one built by analogy with a form of SnGeF₆, in space group C2/c."], "on_the_method": {"known_error": "None applies, since it gives no value."}}, "run_times": {"this_property": ["The learned potential PET-OMat, first guess at the structure, which DFT may not use (8 atoms): 10 s on 4 vCPUs (AMD EPYC).", "The learned potential PET-OMat, screening and relaxations of candidate slabs, 3 runs (at most 128 atoms): from 2.8 min (1 face) to 10 min (9 faces) on 16 vCPUs, summing to 16 min.", "r²SCAN relaxation in a fixed cell (24 atoms, 9 k-points, cell with vacuum, 6 steps): 31 s on 4 vCPUs (Intel Xeon).", "r²SCAN relaxation in a fixed cell, 5 runs (cell with vacuum): from 11 s (32 atoms, 6 k-points, 6 steps) to 75 s (80 atoms, 6 k-points, 9 steps) on 16 vCPUs, summing to 3.1 min.", "r²SCAN single point, 7 runs: from 9 s (8 atoms, 108 k-points) to 46 s (40 atoms, 16 k-points, cell with vacuum) on 4 vCPUs (Intel Xeon), summing to 2.8 min.", "r²SCAN single point, 4 runs (cell with vacuum): from 9 s (48 atoms, 6 k-points) to 36 s (80 atoms, 8 k-points) on 16 vCPUs (Intel Xeon), summing to 99 s.", "r²SCAN single point with band energies, 3 runs (cell with vacuum): from 35 s (40 atoms, 16 k-points, bands at 17 k-points) to 2.1 min (80 atoms, 8 k-points, bands at 18 k-points) on 16 vCPUs (Intel Xeon), summing to 4.0 min.", "r²SCAN single point with band energies (8 atoms, 4×4×4 k-mesh, bands at 1 k-point): 6 s on 4 vCPUs (Intel Xeon).", "HSE06 single point, 3 runs: from 6 s (8 atoms, 4×4×4 k-mesh) to 2.0 min (48 atoms, 6 k-points, cell with vacuum) on 16 vCPUs, summing to 2.4 min.", "Together these used 7.5 vCPU-hours.", "These runs were for 3 cuts of its faces together."]}}